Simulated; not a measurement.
{"formula": "La2Sn3", "space_group": "P4/mbm", "property": "electric field gradients and quadrupole couplings", "method": {"name": "r²SCAN", "program": "dft", "known_error": "In our tests on 74 crystals, 83 quadrupole couplings of various elements lay typically 10% from the measured ones, and within 25% four times in five, though small ones can be far off."}, "notes": ["The gradients are for atoms at rest. Vzz is the tensor's principal value of largest size. A coupling is the size of eQVzz/h, for the isotope's tabulated quadrupole moment Q (Stone, IAEA, INDC(NDS)-0833, 2021). A site's number counts its element's sites in the structure's order.", "Spin–orbit coupling is left out, which can move the gradients at and beside Sn. In our tests it moved some heavy elements' by next to nothing, and Bi's in Bi₂Se₃ by over half."], "caution": "Some of these results are doubtful; see the notes after them.", "structure": {"cell": {"a": 8.089, "c": 4.709}, "sites": [["La", "4g", 0.1782, 0.6782, 0], ["Sn", "2b", 0, 0, 0.5], ["Sn", "4h", 0.3744, 0.8744, 0.5]], "relaxed_in": "r²SCAN", "starting_structure": "a calculated one from the Alexandria database"}, "values": {"sites": {"La": {"Vzz_1e21_V_per_m2": 9.31, "asymmetry": 0.55, "Vzz_axis": "at right angles to c", "isotope": "139La", "quadrupole_coupling_size_MHz": 46.4, "highest_NQR_line_MHz": 9.63}, "Sn1": {"Vzz_1e21_V_per_m2": -20.6, "asymmetry": 0.0}, "Sn2": {"Vzz_1e21_V_per_m2": -17.6, "asymmetry": 0.01}}}, "ground_state": {"method": "r²SCAN", "program": "dft", "energy_above_hull_meV_per_atom": 45, "magnetic_order": "none"}, "notes_on_the_results": {"notes": ["At Sn1 and Sn2, a coarser mesh of k-points may change the gradient by up to a quarter, or by 0.04 × 10²¹ V/m² where it is small.", "The remaining notes are on the crystal's structure and ground state.", "The crystal lies 45 meV per atom above another structure of this formula, one from the Materials Project in space group P-1."]}, "run_times": {"this_property": ["r²SCAN single point with electric field gradients (10 atoms, 1,200 k-points): 19 s on 16 vCPUs (AMD EPYC).", "r²SCAN single point with electric field gradients (10 atoms, 576 k-points): 33 s on 4 vCPUs (Intel Xeon).", "Together these used 7.3 vCPU-minutes."]}}